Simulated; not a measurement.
{"formula": "SiP2", "space_group": "Pbam", "property": "refractive index and optical absorption", "method": {"name": "r²SCAN+rVV10 by independent particles, moved to HSE06's gap, without excitons, local fields, phonons or spin–orbit coupling", "program": "dft", "known_error": "In our tests on 54 crystals with direct gaps over 1.2 eV, it missed the refractive index measured below the gap by 3% on average, while Abbe numbers were about a quarter too high, and absorption near the edge was often only half the measured."}, "notes": ["Local fields would lower the index and the absorption most for light polarised perpendicular to its layers. In our tests on four layered semiconductors, that index less the one within the layers was 0.2 to 0.6 too high, so a large birefringence may be half the real one, and a small one many times too small or of the wrong sign.", "The onsets share the error of HSE06's gap. In our tests on 150 semiconductors to which it gave 1 to 4 eV, HSE06 missed the measured gap by 0.3 eV on average, and was up to about 1 eV too narrow in ionic ones.", "The remaining notes are on the crystal's structure and ground state.", "The gap in r²SCAN+rVV10 is typically 20 to 30% too narrow, by our tests."], "caution": "Some of these results are doubtful; see the notes after them.", "values": {"refractive_index_at_long_wavelengths": 3.01, "electronic_permittivity": 9.06, "refractive_index_at_589_nm": 3.34, "refractive_index_at_589_nm_by_polarisation": {"along a": 3.33, "along b": 3.23, "along c": 3.45}, "birefringence_at_long_wavelengths": 0.218, "birefringence_at_589_nm": 0.224, "abbe_number": null, "onset_of_direct_absorption_at_1_per_μm_eV": 2.19, "onset_above_band_gap_eV": 0.32, "onset_of_direct_absorption_at_10_per_μm_eV": 3.1, "direct_absorption_at_589_nm_per_μm": 0.48, "efficiency_of_an_ideal_solar_cell_0.5_μm_thick_by_direct_absorption_percent": 16.3}, "structure": {"cell": {"a": 9.917, "b": 14.535, "c": 3.439}, "sites": [["Si", "4g", 0.093, 0.1505, 0], ["Si", "4h", 0.1895, 0.7661, 0.5], ["P", "4g", 0.1709, 0.2959, 0], ["P", "4g", 0.2277, 0.5529, 0], ["P", "4h", 0.0422, 0.8849, 0.5], ["P", "4h", 0.1109, 0.6145, 0.5]], "relaxed_in": "r²SCAN+rVV10", "starting_structure": "a calculated one from the Materials Project"}, "ground_state": {"method": "r²SCAN+rVV10", "program": "dft", "energy_above_hull_meV_per_atom": 23, "magnetic_order": "none"}, "notes_on_the_results": {"notes": ["Every transition is moved up by 0.48 eV, which makes the least direct gap 1.87 eV, as in HSE06. That is also its band gap.", "The transition across r²SCAN+rVV10's least direct gap, at Γ, is weak: its Kane energy 2|p|²/m is 0.02 eV, as a mean over polarisations (0.06 along a, 0.00 along b and 0.00 along c). The first transition at that point whose mean Kane energy is 1 eV or more lies 0.97 eV higher.", "Direct absorption that is under 1 per μm, but can still matter in a thick piece, begins at the least direct gap of 1.87 eV.", "Some polarisation reaches 1 per μm at 2.17 eV, and at 2.30 eV all of them do, a spread of 0.13 eV. By axis, it is first reached at 2.18 eV along a, 2.17 eV along b and 2.30 eV along c.", "Up to 9 eV, the mean ε₂, smoothed, has a peak of 23 at 5.2 eV.", "Light of 589 nm lies above the direct gap, so the index there is the real part of a complex one, which we haven't tested and which can change fast with the wavelength. The mean index rises by 0.2561 from 656 to 486 nm, for an Abbe number of 9.1, which doesn't count, since the crystal absorbs at or near those wavelengths.", "Sunlight (AM1.5G) offers 17.6 mA/cm² above the band gap of 1.87 eV, of which a film 500 nm thick on a mirror, with no reflection at its front, absorbs 11.3. With only the radiative loss of a perfect absorber with that gap, a film's efficiency would be 16.3%.", "The remaining notes are on the crystal's structure and ground state.", "The crystal lies 23 meV per atom above another structure of this formula, a measured one (COD 8104412) in space group Pa-3, whose strongest bonds, judged by their lengths, form a three-dimensional network."]}, "run_times": {"this_property": ["HSE06 single point with band energies (24 atoms, 32 k-points, bands at 4 k-points): 22 s on 32 vCPUs (AMD EPYC).", "r²SCAN+rVV10 single point with independent-particle optics, 2 runs (24 atoms, 32 k-points): 31 s (1 k-point for the optics, 34 empty bands) and 8.1 min (95 empty bands) on 4 vCPUs (AMD EPYC).", "Together these used 46 vCPU-minutes."]}}